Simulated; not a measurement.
{"formula": "LaBiS", "space_group": "P4/nmm", "property": "optical response and colour of a metal", "method": {"name": "r²SCAN+rVV10", "program": "dft", "known_error": "In our tests on 21 metals, its reflectance near 633 nm missed the measured one by 4 percentage points in the median, but by 19 to 28 in copper, TiN and AuAl₂, and in an earlier test by 38 in VN."}, "notes": ["The spectrum is that of independent particles, without local fields or spin–orbit coupling. The free electrons' damping isn't calculated, but taken as 0.1 eV. The transitions between bands are smeared by 0.1 eV, and their lifetimes, which would smooth peaks and dips, are left out.", "r²SCAN+rVV10 misplaces the f levels of La, so the transitions from or to them are unreliable.", "The lowest plasmon is taken as the first energy at which ε₁ rises through zero with an ε₂ under 2, or under 5 if that zero is sharp. The strongest peak of energy loss can lie far higher. Over 8 eV ε₁ often grazes zero, so the plasmon can be many eV wide, and another zero could have counted. Its energy hasn't been tested against measurement."], "values": {"unscreened_plasma_energy_of_free_electrons_eV": 5.17, "least_unscreened_plasma_energy_over_polarisations_eV": 0.77, "polarisation_of_plasmon_and_onset": "across c", "lowest_plasmon_eV": 11.65, "interband_onset_eV": null, "reflectance_percent": {"450 nm": 33, "550 nm": 46, "633 nm": 43, "650 nm": 46}, "permittivity_at_633_nm": {"ε1": 3.2, "ε2": 5.3}, "dip_in_reflectance": {"wavelength_nm": 620, "reflectance_percent": 42}, "interband_ε2": {"0.5 eV": 14, "0.75 eV": 12, "1 eV": 5.1, "1.25 eV": 3.7, "1.5 eV": 3.3, "2 eV": 5.6, "3 eV": 9.5, "5 eV": 8.9}, "colour_CIELAB": {"L*": 72, "a*": -3, "b*": 13, "C*": 13}, "sunlight_absorbed_by_an_opaque_piece_percent": 45, "daylight_through_a_10_nm_film_percent": 45, "width_of_hyperbolic_range_eV": 1.5, "absorption_of_a_small_sphere_in_water_um2_per_um3": {"400 to 700 nm": 25, "700 to 1350 nm": 5.7}, "mean_interband_ε2_from_800_to_2500_nm": 7.8}, "structure": {"origin_choice": 2, "cell": {"a": 4.28, "c": 9.083}, "sites": [["La", "2c", 0.25, 0.25, 0.3126], ["Bi", "2a", 0.75, 0.25, 0], ["S", "2c", 0.25, 0.25, 0.6286]], "relaxed_in": "r²SCAN+rVV10", "starting_structure": "a calculated one from the Alexandria database"}, "ground_state": {"method": "r²SCAN+rVV10", "program": "dft", "energy_above_hull_meV_per_atom": 0, "magnetic_order": "none"}, "notes_on_the_results": {"notes": ["A reflectance is a flat surface's at normal incidence, and the colour is that of its mirror reflection in daylight. They and ε are means over polarisations. The film is free-standing, and the sunlight is AM1.5G. The sphere is far smaller than the wavelength, and a value for a range is a mean over photon energy. The dip is the lowest clear local minimum from 390 to 750 nm, and its place is only rough.", "The crystal is so anisotropic that the film is calculated from the whole tensor of ε, and not from its mean. The film's value is the daylight that passes through flat grains which are much wider than the wavelength, averaged over all their orientations, for unpolarised light that falls face on. A single crystal 10 nm thick would pass 41 to 54%, depending on its orientation. A film whose grains are far smaller than its thickness would pass 46%, by Bruggeman's effective medium. We haven't tested either model of the grains against a measured film, and grains of a size between them can give a value outside both.", "The free electrons' plasma energy is 5.17 eV (6.3 across c and 0.8 along c). The plasmon is given for light polarised across c, where the crystal conducts best. That polarisation's ε₁ first rises through zero at 2.55 eV, but with an ε₂ of 4.7 that is too damped to count as a plasmon. With such a loss a zero counts only if its width is under a fifth of its energy, and this one's width is 0.99 eV. The lowest zero that is sharp, or has little loss, is the plasmon at 11.65 eV.", "Up to 8 eV, the mean ε₂ of the transitions between bands has local peaks of 19 at 0.6 eV, 9.6 at 3.1 eV, 11 at 4.7 eV and 8.6 at 6.2 eV. For light polarised across c, the ε₂ of the transitions between bands is already over 1 at 0.3 eV, the lowest energy that is looked at, so no onset is given. A clear window, in which it stays under 1 just above the plasmon, is looked for only where the plasmon lies under 5 eV.", "At 633 nm, by axis, ε is −2.6 + 5.9i across c and 15 + 4.0i along c. Depending on the polarisation, it reflects 46% across c and 36% along c, a contrast of 10 points.", "Between 0.5 and 5 eV, a small sphere of it in water absorbs with its most prominent peak at 2.38 eV, where its cross-section for each volume is 34 μm² per μm³ and ε is −2.0 + 4.8i for the polarisation that absorbs most. By 5 eV that cross-section has risen further, to 54. The sphere's plasmon needs ε₁ near −3.5 and a small ε₂.", "From 0.3 eV, the lowest energy that is looked at, to 1.80 eV the crystal is hyperbolic: ε₁ is negative for one polarisation and positive for another, and in both larger in size than ε₂. The loss matters least at 0.39 eV, where ε is −261 + 70i across c and 12 + 1.0i along c. Its upper end is set by the negative ε₁, and just beyond it ε is −5.2 + 5.2i across c."]}, "run_times": {"this_property": ["r²SCAN+rVV10 single point with independent-particle optics (6 atoms, 384 k-points, 192-point k-mesh for the optics, 103 bands, k·p interpolation between the k-points): 43 s on 4 vCPUs (AMD EPYC)."]}}